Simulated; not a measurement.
{"formula": "ThAu2Ge2", "space_group": "I4/mmm", "property": "electric field gradients and quadrupole couplings", "method": {"name": "r²SCAN", "program": "dft", "known_error": "These runs use's own PAW data, which differ from the ground state's."}, "notes": ["The gradients are for atoms at rest. Vzz is the tensor's principal value of largest size. A coupling is the size of eQVzz/h, for the isotope's tabulated quadrupole moment Q (Stone, IAEA, INDC(NDS)-0833, 2021).", "Spin–orbit coupling is left out, which can move the gradients at and beside Th and Au. In our tests it moved some heavy elements' by next to nothing, and Bi's in Bi₂Se₃ by over half.", "We haven't compared a gradient at Th with measurement, so the known error doesn't cover it."], "caution": "Some of these results are doubtful; see the notes after them.", "structure": {"cell": {"a": 4.454, "c": 10.298}, "sites": [["Th", "2a", 0, 0, 0], ["Au", "4d", 0, 0.5, 0.25], ["Ge", "4e", 0, 0, 0.3831]], "relaxed_in": "r²SCAN", "starting_structure": "a calculated one from the Materials Project"}, "values": {"sites": {"Th": {"Vzz_1e21_V_per_m2": -1.66, "asymmetry": 0.0, "isotope": "229Th", "quadrupole_coupling_size_MHz": 124, "highest_NQR_line_MHz": 37.3}, "Au": {"Vzz_1e21_V_per_m2": -12.9, "asymmetry": 0.0, "Vzz_axis": "along c", "isotope": "197Au", "quadrupole_coupling_size_MHz": 171, "highest_NQR_line_MHz": 85.5}, "Ge": {"Vzz_1e21_V_per_m2": 5.7, "asymmetry": 0.0, "isotope": "73Ge", "quadrupole_coupling_size_MHz": 27.0, "highest_NQR_line_MHz": 4.5}}}, "ground_state": {"method": "r²SCAN", "program": "dft", "energy_above_hull_meV_per_atom": 72, "magnetic_order": "none"}, "notes_on_the_results": {"notes": ["By Löwdin's projections in the DFT code, Au's d orbitals hold 9.59 electrons, and dxy + dx²−y² − (dxz + dyz)/2 − dz² is +0.03, with z along the axis of Vzz. These counts move charge from anions to cations, so they compare only between sites with like neighbours, and to about 0.03 electron. A positive imbalance makes Vzz more positive, but uneven p orbitals, which aren't counted, often outweigh it.", "The gradient at Au is less sure than the known error says. Those of linear gold(I) were 11 to 38% too small, and those of square-planar gold(III) up to 1.9 mm/s off, most of all where the measured one is near zero.", "At Th and Ge, a coarser mesh of k-points may change the gradient by up to a quarter, or by 0.04 × 10²¹ V/m² where it is small."]}, "run_times": {"this_property": ["r²SCAN single point with electric field gradients (5 atoms, 3,888 k-points): 42 s on 4 vCPUs (Intel Xeon).", "r²SCAN single point with electric field gradients on a coarser k-mesh as a check (5 atoms, 2,025 k-points): 31 s on 4 vCPUs (Intel Xeon).", "r²SCAN single point (5 atoms, 864 k-points): 13 s on 4 vCPUs (AMD EPYC).", "Together these used 5.7 vCPU-minutes."]}}